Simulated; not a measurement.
{"formula": "Ba3AuGa", "space_group": "Fmmm", "property": "relaxed structure and formation energy", "method": {"name": "r²SCAN", "program": "dft", "known_error": "On alloys and other crystals with few anions or none in our tests, it missed measured formation enthalpies by 0.05 eV per atom and volumes by 1.5% on average. Its competing phases and elements may have used any of our builds. Put on one zero, their energies agreed within 0.13 meV per atom in nine of ten, but about one magnetic run in fifty ended in another state."}, "notes": ["A learned potential took the relaxation's first steps, and DFT finished it. No distortion of lower symmetry was looked for, except any that an order of spins or orbitals brings, so the crystal may be unstable against one.", "The values with spin–orbit coupling rest on a further run, with no atom moved. All the others leave it out.", "The hull is built from a list of measured and predicted phases of these elements, in the same method. Most of those were relaxed by a learned potential and then loosely by DFT, which in a few left the potential's cell as it was.", "In our tests the cohesive energies of 22 transition metals missed by 0.4 eV per atom on average, and a compound carries its elements' errors in proportion.", "The states at the Fermi level are averaged over about 0.1 eV.", "A label such as Ba1 counts that element's sites, in the structure's order.", "The formation energy is relative to bcc Ba, fcc Au and α-Ga.", "Our list of phases has no other structure of this formula, so none was compared."], "values": {"formation_energy_eV_per_atom": -0.494, "energy_above_hull_meV_per_atom": 41, "cohesive_energy_eV_per_atom": 2.97, "band_gap_eV": 0.0, "states_at_fermi_level_per_eV_per_atom": 0.84, "unenhanced_sommerfeld_coefficient_mJ_per_K2_per_mol_of_atoms": 1.98, "density_g_per_cm3": 6.22, "volume_Å3_per_atom": 36.21, "magnetic_order": "none", "formation_energy_with_spin_orbit_eV_per_atom": -0.496, "band_gap_with_spin_orbit_eV": 0.0, "states_at_fermi_level_with_spin_orbit_per_eV_per_atom": 0.83, "dimensions_of_bonding": 3, "is_polar": false, "nearest_neighbours_Å": {"Ga–Ga": 2.55, "Ba–Au": 3.29, "Ba–Ba": 3.52}, "neighbours": {"Ba1": "4 Au at 3.29 Å, 6 Ba (2 at 3.73, 2 at 4.16 and 2 at 4.31 Å) and 2 Ga at 4.04 Å", "Ba2": "6 Ba at 3.52 to 4.31 Å, 2 Au at 3.54 Å and 4 Ga (2 at 3.65 and 2 at 3.78 Å)", "Au": "8 Ba (4 at 3.29 and 4 at 3.54 Å)", "Ga": "1 Ga at 2.55 Å and 10 Ba (4 at 3.65, 4 at 3.78 and 2 at 4.04 Å)"}, "shortest_distances_of_other_pairs_Å": {"Au–Au": 3.78}, "lowest_mixture_of_other_formulas": [{"formula": "Ba2Au", "space_group": "Fd-3m", "share_of_atoms": 0.429, "formation_energy_eV_per_atom": -0.562, "structure_is_from": "Alexandria"}, {"formula": "Ba8Ga7", "space_group": "P2_13", "share_of_atoms": 0.429, "formation_energy_eV_per_atom": -0.468, "structure_is_from": "the Materials Project"}, {"formula": "Ba3Au2", "space_group": "R-3", "share_of_atoms": 0.143, "formation_energy_eV_per_atom": -0.657, "structure_is_from": "the Materials Project"}], "energy_above_that_mixture_meV_per_atom": 41}, "structure": {"cell": {"a": 7.553, "b": 10.201, "c": 18.8}, "sites": [["Ba", "8i", 0, 0, 0.2038], ["Ba", "16m", 0, 0.1964, 0.4065], ["Au", "8f", 0.25, 0.25, 0.25], ["Ga", "8g", 0.1691, 0, 0]], "relaxed_in": "r²SCAN", "before_relaxation": {"source": "a calculated one from the Alexandria database", "space_group": "Fmmm", "cell": {"a": 7.553, "b": 10.535, "c": 18.762}, "sites": [["Ba", "8i", 0, 0, 0.1979], ["Ba", "16m", 0, 0.1906, 0.4041], ["Au", "8f", 0.25, 0.25, 0.25], ["Ga", "8g", 0.1734, 0, 0]]}}, "notes_on_the_results": {"notes": ["No moments survive from a start with parallel spins. The first, coarse run had moments, which died in the relaxation."]}, "run_times": {"relaxation_and_ground_state": ["The learned potential PET-MAD, first guess at the structure, which DFT may not use (10 atoms): 9 s on 4 vCPUs (AMD EPYC).", "r²SCAN single point, 3 runs (10 atoms): from 12 s (96 k-points, light settings) to 24 s (96 k-points, spin-polarised, light settings) on 4 vCPUs (AMD EPYC), summing to 56 s.", "r²SCAN relaxation, 3 runs (10 atoms): from 19 s (240 k-points, 5 steps) to 45 s (100 k-points, spin-polarised, 10 steps) on 16 vCPUs (AMD EPYC), summing to 1.8 min.", "r²SCAN single point with band energies (10 atoms, 135 k-points, bands at 137 k-points): 23 s on 16 vCPUs (AMD EPYC).", "r²SCAN single point with density of states (10 atoms, 63 k-points, 504-point k-mesh for the density of states): 12 s on 16 vCPUs (AMD EPYC).", "r²SCAN+SOC single point with density of states (10 atoms, 63 k-points, 504-point k-mesh for the density of states): 27 s on 16 vCPUs (AMD EPYC).", "Together these used 50 vCPU-minutes."]}}